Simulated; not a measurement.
{"formula": "La5Cu2Al", "space_group": "I4/mcm", "property": "plasma frequency and Fermi velocity", "method": {"name": "r²SCAN", "program": "The DFT code and BoltzTraP2 26.3.1", "known_error": "In our tests on 28 metals, its plasma frequencies missed the measured ones by 13% in the median and were mostly too high, most of all in the magnets Fe and FeSn, at 1.7 and 2.6 times the measured."}, "notes": ["BoltzTraP2 interpolated the bands from 6348 irreducible k-points. The sums over the Fermi surface are at 300 K, without spin–orbit coupling. The plasma frequency is Drude's, unscreened. All electrons are taken to have one mean free path λ, which isn't calculated. Correlations that make electrons heavier are left out.", "These are the figures of the magnetic order that is given, and can change much with that order."], "caution": "The crystal's structure or ground state is in some doubt; see the notes after the results.", "values": {"plasma_frequency_eV": 2.3, "rms_fermi_velocity_1e5_m_per_s": 2.28, "resistivity_times_mean_free_path_1e-16_ohm_m2": 23.8, "lowest_plasma_frequency_eV": 2.2, "highest_plasma_frequency_eV": 2.47, "resistivity_times_mean_free_path_along_best_axis_1e-16_ohm_m2": 21.7, "resistivity_times_mean_free_path_along_worst_axis_1e-16_ohm_m2": 25.0, "spin_polarisation_of_current_percent": 1}, "structure": {"cell": {"a": 8.3, "c": 13.261}, "sites": [["La", "4c", 0, 0, 0], ["La", "16l", 0.1597, 0.6597, 0.1454], ["Cu", "8h", 0.3781, 0.8781, 0], ["Al", "4a", 0, 0, 0.25]], "relaxed_in": "r²SCAN", "starting_structure": "a calculated one from the Alexandria database"}, "ground_state": {"method": "r²SCAN", "program": "dft", "energy_above_hull_meV_per_atom": 41, "magnetic_order": "ferromagnetic", "kind_of_order_is_decided_in_this_method": false}, "notes_on_the_results": {"notes": ["The plasma frequency is 2.20 eV in the ab plane and 2.47 along c, with a root mean square of 2.30.", "The resistivity times λ is 25.0 × 10⁻¹⁶ Ω m² in the ab plane and 21.7 along c, with a harmonic mean of 23.8.", "The mean plasma frequency is 1.63 eV for the majority spin and 1.61 eV for the minority spin, which add in squares. In these sums the two spins have 0.57 and 0.54 states per eV and atom, with root-mean-square velocities of 2.26 and 2.29 × 10⁵ m/s. With one relaxation time, the current's spin polarisation is 1%, in favour of the majority spin.", "The remaining notes are on the crystal's structure and ground state.", "The magnetic order is undecided, since a rougher run with opposed spins, which are slight within the atomic spheres, ended near or below parallel spins and wasn't followed up. DFT often gives a metal weak moments that the real one lacks, so this one's may not be real."]}, "run_times": {"this_property": ["r²SCAN single point with band energies, 32 runs (16 atoms, 200 k-points, spin-polarised): from 42 s (bands at 27 k-points) to 3.1 min (bands at 320 k-points) on 16 vCPUs, summing to 61 min.", "BoltzTraP2, band interpolation and Boltzmann transport, 6 runs (16 atoms, 24 bands): from 4 s (27 irreducible k-points) to 55 s (2,223 irreducible k-points) on 4 vCPUs, summing to 87 s.", "BoltzTraP2, band interpolation and Boltzmann transport (16 atoms, 24 bands, 6,348 irreducible k-points): 3.7 min on 32 vCPUs (AMD EPYC).", "Together these used 18 vCPU-hours."]}}